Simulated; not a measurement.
{"formula": "K2CaCl4", "space_group": "Pbam", "property": "spin–orbit splittings at the band edges", "method": {"name": "r²SCAN with spin–orbit coupling", "program": "dft", "known_error": "In our tests on 11 semiconductors with no atom heavier than tellurium, r²SCAN's split-off energies were typically 5% under the measured ones (in Carrier and Wei, arXiv:cond-mat/0403409), while its gaps are usually too narrow, and its spin splittings have had only one test against measurement (Sakano et al., arXiv:1205.3005)."}, "notes": ["The bands, and so the gap, were made self-consistent with spin–orbit coupling, with no atom moved.", "The crystal has an inversion, which with time reversal keeps every level twofold, so no band's spins are split.", "The remaining notes are on the crystal's structure and ground state.", "The gap of a halide in r²SCAN+rVV10 is typically 25 to 35% too narrow, by our tests."], "values": {"r²SCAN_gap_without_the_coupling_eV": 5.89, "r²SCAN_gap_with_the_coupling_eV": 5.87, "valence_top_at": "Γ", "conduction_bottom_at": "Γ", "valence_spin_splitting_meV": 0, "valence_spin_splitting_coefficient_α_eV_Å": 0, "conduction_spin_splitting_meV": 0, "conduction_spin_splitting_coefficient_α_eV_Å": 0}, "structure": {"cell": {"a": 7.654, "b": 12.457, "c": 4.239}, "sites": [["K", "4g", 0.0794, 0.3196, 0], ["Ca", "2b", 0, 0, 0.5], ["Cl", "4g", 0.2232, 0.0499, 0], ["Cl", "4h", 0.1333, 0.8009, 0.5]], "relaxed_in": "r²SCAN+rVV10", "starting_structure": "a calculated one, made by putting other elements into a structure from the Materials Project or the Crystallography Open Database and relaxing it with the learned potential PET-OMat"}, "ground_state": {"method": "r²SCAN+rVV10", "program": "dft", "energy_above_hull_meV_per_atom": 1, "magnetic_order": "none"}, "notes_on_the_results": {"notes": ["Without the coupling, neither edge is a threefold level that lies clear of the other bands, so no split-off energy is given."]}, "run_times": {"this_property": ["r²SCAN single point, 2 runs (14 atoms): 13 s (30 k-points) and 23 s (135 k-points) on 4 vCPUs (Intel Xeon).", "r²SCAN single point with band energies (14 atoms, 30 k-points, bands at 66 k-points): 17 s on 16 vCPUs (Intel Xeon).", "r²SCAN single point with band energies (14 atoms, 30 k-points, bands at 4 k-points): 8 s on 4 vCPUs (AMD EPYC).", "r²SCAN+SOC single point with band energies (14 atoms, 30 k-points, with a search for the band edges over many further k-points): 11 s on 16 vCPUs (AMD EPYC).", "Together these used 10 vCPU-minutes."]}}